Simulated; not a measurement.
{"material": "β-Ga₂O₃/β-In₀.₂₅Ga₁.₇₅O₃ on β-Ga₂O₃(001)", "family": "junctions of β-Ga₂O₃'s alloys", "design": {"substrate": "beta-Ga2O3", "face": "001", "first": "beta-Ga2O3", "second": "beta-In0.25Ga1.75O3"}, "junction": "β-Ga₂O₃/β-In₀.₂₅Ga₁.₇₅O₃ on β-Ga₂O₃(001)", "structure": "β-gallia", "substrate": "β-Ga₂O₃", "face": "(001)", "method": {"program": "dft", "version": "0.2.0 for most permittivities and relaxations of superlattices", "settings": "PAW at 520 eV. Each layer is relaxed in r²SCAN as a strained bulk crystal. Its band edges are those of a dielectric-dependent hybrid, which is PBE0 with its share of exact exchange set once to the inverse of the layer's electronic permittivity in r²SCAN. r²SCAN adds the shifts from a finer k-mesh and from spin–orbit coupling. The potentials at the atoms of an r²SCAN superlattice line up the two layers, whose middles are held while the interfaces relax, and the barriers are the mean of its two interfaces'."}, "check_against_measurements": {"summary": "The barrier for electrons was compared with 10 measured junctions of β-(Al,Ga)₂O₃ on β-Ga₂O₃ (Bhuiyan et al., 2020, 2021 and 2023; Wakabayashi et al., 2018), each a valence offset from photoemission plus measured gaps, with up to 52% Al, which was rounded to eighths. Its mean error was 0.07 eV in a value and 0.12 eV in a change between two junctions, but nine of the ten come from one laboratory and are uncertain by 0.15 to 0.2 eV, and four are on (100), which isn't offered here since its calculated value depends by up to 0.2 eV on where the alloy's cell is cut. The barrier for holes, on which the type of alignment rests, failed its check, and the face's effect, alloys with In or more Al, other substrates and the gaps are unchecked.", "properties": {"barrier for electrons": {"bar": "met", "least_change_taken_as_resolved": "0.2 eV"}}, "failed": {"barrier for holes": "an error in a change of 0.133 eV, against a bar of 0.06 and 0.125 for predicting no change"}}, "warnings": "An alloy is one small ordered cell, the interfaces are undoped, and the atoms don't vibrate. Whether a layer could be grown, or would relax its strain, separate or take another structure, is untested.", "definitions": "The barrier for electrons is the second layer's conduction edge less the first's, and that for holes is the first's valence edge less the second's. Of the four methods, the last is the result, and the only one that the check against measurements speaks of. The substrate only sets the lattice in the plane. Strain is positive under tension, against a lattice that in an alloy is interpolated linearly between calculated ones.", "barriers_from_the_first_layer_into_the_second_eV": {"r²SCAN": {"electrons": -0.145, "holes": 0.007}, "HSE06": {"electrons": -0.159, "holes": 0.004}, "dielectric-dependent hybrid": {"electrons": -0.168, "holes": -0.01}, "that hybrid with spin–orbit coupling": {"electrons": -0.168, "holes": -0.01}}, "calculated_alignment": "between straddling and staggered, as one barrier is under 0.1 eV", "layers": [{"material": "β-Ga₂O₃", "is_an_ordered_model_of_an_alloy": false, "strains_along_the_cell_vectors_in_the_plane_percent": [0.0, 0.0], "principal_strains_in_the_plane_percent": [0.0, 0.0], "strain_along_the_growth_percent": -0.01, "mean_bonds_A": {"Ga–O": 1.998, "Ga–O in tetrahedra": 1.844}, "electronic_permittivity_r2scan": 3.77, "share_of_exact_exchange": 0.265, "orbitals_of_the_edges_r2scan": {"valence": {"O 2p": 0.986, "Ga 4p": 0.005, "Ga 3d": 0.007}, "conduction": {"O 2s": 0.318, "O 2p": 0.009, "Ga 4s": 0.66, "Ga 4p": 0.012}}, "gap_eV": {"r²SCAN": 3.023, "HSE06": 4.17, "dielectric-dependent hybrid": 5.04, "that hybrid with spin–orbit coupling": 5.041}, "structure_before_relaxing_A": {"symbols": ["O", "O", "O", "O", "O", "O", "O", "O", "O", "O", "O", "O", "Ga", "Ga", "Ga", "Ga", "Ga", "Ga", "Ga", "Ga"], "cell": [[12.254, 0.0, 0.0], [0.0, 3.039, 0.0], [-1.386625, 0.0, 5.641077]], "positions": [[1.869381, 0.0, 0.620518], [7.996381, 1.5195, 0.620518], [5.721621, 0.0, 1.449757], [11.848621, 1.5195, 1.449757], [9.528103, 0.0, 2.465151], [3.401103, 1.5195, 2.465151], [1.339272, 0.0, 3.175926], [7.466272, 1.5195, 3.175926], [5.145753, 0.0, 4.19132], [-0.981247, 1.5195, 4.19132], [8.997993, 0.0, 5.020559], [2.870993, 1.5195, 5.020559], [7.65224, 0.0, 1.771298], [1.52524, 1.5195, 1.771298], [3.215135, 0.0, 3.869779], [9.342135, 1.5195, 3.869779], [10.866882, 0.0, 1.156421], [4.739882, 1.5195, 1.156421], [0.000493, 0.0, 4.484656], [6.127493, 1.5195, 4.484656]]}, "structure_after_relaxing_A": {"symbols": ["O", "O", "O", "O", "O", "O", "O", "O", "O", "O", "O", "O", "Ga", "Ga", "Ga", "Ga", "Ga", "Ga", "Ga", "Ga"], "cell": [[12.254, 0.0, 0.0], [0.0, 3.039, 0.0], [-1.386338, 0.0, 5.640738]], "positions": [[1.861229, -0.0, 0.615715], [7.988229, 1.5195, 0.615715], [5.726313, -0.0, 1.445238], [11.853313, 1.5195, 1.445238], [9.524832, -0.0, 2.462098], [3.397832, 1.5195, 2.462098], [1.34283, -0.0, 3.178639], [7.46983, 1.5195, 3.178639], [5.141349, -0.0, 4.1955], [-0.985651, 1.5195, 4.1955], [9.006433, -0.0, 5.025023], [2.879433, 1.5195, 5.025023], [7.636168, -0.0, 1.773907], [1.509168, 1.5195, 1.773907], [3.231494, -0.0, 3.866831], [9.358494, 1.5195, 3.866831], [10.86025, -0.0, 1.157464], [4.73325, 1.5195, 1.157464], [0.007411, -0.0, 4.483274], [6.134411, 1.5195, 4.483274]]}}, {"material": "β-In₀.₂₅Ga₁.₇₅O₃", "is_an_ordered_model_of_an_alloy": true, "strains_along_the_cell_vectors_in_the_plane_percent": [-1.46, -1.52], "principal_strains_in_the_plane_percent": [-1.52, -1.46], "strain_along_the_growth_percent": 1.17, "mean_bonds_A": {"In–O": 2.132, "Ga–O": 1.998, "Ga–O in tetrahedra": 1.841}, "electronic_permittivity_r2scan": 3.8, "share_of_exact_exchange": 0.263, "orbitals_of_the_edges_r2scan": {"valence": {"O 2p": 0.981, "Ga 4p": 0.006, "Ga 3d": 0.006}, "conduction": {"O 2s": 0.312, "O 2p": 0.015, "In 5s": 0.109, "Ga 4s": 0.548, "Ga 4p": 0.015}}, "gap_eV": {"r²SCAN": 2.886, "HSE06": 4.015, "dielectric-dependent hybrid": 4.862, "that hybrid with spin–orbit coupling": 4.863}, "structure_before_relaxing_A": {"symbols": ["O", "O", "O", "O", "O", "O", "O", "O", "O", "O", "O", "O", "In", "Ga", "Ga", "Ga", "Ga", "Ga", "Ga", "Ga"], "cell": [[12.254, 0.0, 0.0], [0.0, 3.039, 0.0], [-1.362959, 0.0, 5.754953]], "positions": [[1.871985, 0.0, 0.633045], [7.998985, 1.5195, 0.633045], [5.727704, 0.0, 1.479023], [11.854704, 1.5195, 1.479023], [9.538445, 0.0, 2.514914], [3.411445, 1.5195, 2.514914], [1.352596, 0.0, 3.240038], [7.479596, 1.5195, 3.240038], [5.163338, 0.0, 4.27593], [-0.963662, 1.5195, 4.27593], [9.019057, 0.0, 5.121908], [2.892057, 1.5195, 5.121908], [7.659671, 0.0, 1.807055], [1.532671, 1.5195, 1.807055], [3.23137, 0.0, 3.947898], [9.35837, 1.5195, 3.947898], [10.871733, 0.0, 1.179765], [4.744733, 1.5195, 1.179765], [0.019308, 0.0, 4.575187], [6.146308, 1.5195, 4.575187]]}, "structure_after_relaxing_A": {"symbols": ["O", "O", "O", "O", "O", "O", "O", "O", "O", "O", "O", "O", "In", "Ga", "Ga", "Ga", "Ga", "Ga", "Ga", "Ga"], "cell": [[12.254, 0.0, 0.0], [0.0, 3.039, 0.0], [-1.348804, 0.0, 5.770142]], "positions": [[1.914232, -0.0, 0.655582], [8.081377, 1.5195, 0.494551], [5.555045, -0.0, 1.369079], [11.887179, 1.5195, 1.488186], [9.664921, 0.0, 2.616802], [3.373183, 1.5195, 2.511165], [1.341312, -0.0, 3.234414], [7.525289, 1.5195, 3.375339], [5.130381, -0.0, 4.235739], [-0.883006, 1.5195, 4.35643], [9.134903, -0.0, 5.192233], [2.839735, 1.5195, 5.059643], [7.617232, -0.0, 1.838399], [1.504669, 1.5195, 1.83345], [3.221014, 0.0, 3.899001], [9.467728, 1.5195, 4.037418], [10.899657, -0.0, 1.215373], [4.568241, 1.5195, 1.082777], [0.099043, -0.0, 4.63752], [6.109826, 1.5195, 4.568321]]}}], "superlattice": {"thicknesses_A": {"β-Ga₂O₃": 14.1, "β-In₀.₂₅Ga₁.₇₅O₃": 14.4}, "atoms_held": [1, 4, 7, 10, 13, 16, 19, 21, 23, 25, 26, 28, 31, 34, 37, 39, 41, 44, 46, 48, 51, 53, 54, 56, 58, 60, 63, 66, 69, 72, 75, 78, 80, 82, 85, 88, 91, 93, 95, 98], "structure_before_relaxing_A": {"symbols": ["O", "O", "O", "O", "O", "O", "O", "O", "O", "O", "O", "O", "O", "O", "O", "O", "O", "O", "O", "O", "O", "O", "O", "O", "O", "O", "O", "O", "O", "O", "Ga", "Ga", "Ga", "Ga", "Ga", "Ga", "Ga", "Ga", "Ga", "Ga", "Ga", "Ga", "Ga", "Ga", "Ga", "Ga", "Ga", "Ga", "Ga", "Ga", "O", "O", "O", "O", "O", "O", "O", "O", "O", "O", "O", "O", "O", "O", "O", "O", "O", "O", "O", "O", "O", "O", "O", "O", "O", "O", "O", "O", "O", "O", "In", "In", "Ga", "Ga", "Ga", "Ga", "Ga", "Ga", "Ga", "Ga", "Ga", "Ga", "Ga", "Ga", "Ga", "Ga", "Ga", "Ga", "Ga", "Ga"], "cell": [[12.254, 0.0, 0.0], [0.0, 3.039, 0.0], [5.416145, 0.0, 28.5272]], "positions": [[1.861229, 0.0, 0.615715], [12.728891, 0.0, 6.256453], [11.342553, 0.0, 11.897191], [7.988229, 1.5195, 0.615715], [6.601891, 1.5195, 6.256453], [5.215553, 1.5195, 11.897191], [5.726313, 0.0, 1.445238], [4.339975, 0.0, 7.085976], [2.953637, 0.0, 12.726714], [11.853313, 1.5195, 1.445238], [10.466975, 1.5195, 7.085976], [9.080637, 1.5195, 12.726714], [9.524832, 0.0, 2.462098], [8.138494, 0.0, 8.102836], [6.752156, 0.0, 13.743574], [3.397832, 1.5195, 2.462098], [2.011494, 1.5195, 8.102836], [12.879156, 1.5195, 13.743574], [1.34283, 0.0, 3.178639], [12.210492, 0.0, 8.819377], [7.46983, 1.5195, 3.178639], [6.083492, 1.5195, 8.819377], [5.141349, 0.0, 4.1955], [3.755011, 0.0, 9.836238], [11.268349, 1.5195, 4.1955], [9.882011, 1.5195, 9.836238], [9.006433, 0.0, 5.025023], [7.620095, 0.0, 10.665761], [2.879433, 1.5195, 5.025023], [13.747095, 1.5195, 10.665761], [7.636168, 0.0, 1.773907], [6.24983, 0.0, 7.414645], [4.863492, 0.0, 13.055383], [1.509168, 1.5195, 1.773907], [12.37683, 1.5195, 7.414645], [10.990492, 1.5195, 13.055383], [3.231494, 0.0, 3.866831], [1.845156, 0.0, 9.507569], [9.358494, 1.5195, 3.866831], [7.972156, 1.5195, 9.507569], [10.86025, 0.0, 1.157464], [9.473912, 0.0, 6.798202], [8.087574, 0.0, 12.43894], [4.73325, 1.5195, 1.157464], [3.346912, 1.5195, 6.798202], [14.214574, 1.5195, 12.43894], [12.261411, 0.0, 4.483274], [10.875073, 0.0, 10.124012], [6.134411, 1.5195, 4.483274], [4.748073, 1.5195, 10.124012], [10.027985, 0.0, 17.642498], [8.679181, 0.0, 23.41264], [3.94113, 1.5195, 17.481467], [14.846326, 1.5195, 23.251609], [13.668798, 0.0, 18.355995], [12.319994, 0.0, 24.126137], [7.746932, 1.5195, 18.475102], [6.398128, 1.5195, 24.245244], [5.524674, 0.0, 19.603718], [16.42987, 0.0, 25.37386], [11.486936, 1.5195, 19.498081], [10.138132, 1.5195, 25.268223], [10.803869, 0.0, 14.451188], [9.455065, 0.0, 20.22133], [8.106261, 0.0, 25.991472], [4.733846, 1.5195, 14.592113], [15.639042, 1.5195, 20.362255], [14.290238, 1.5195, 26.132397], [14.592938, 0.0, 15.452513], [13.244134, 0.0, 21.222655], [11.89533, 0.0, 26.992797], [8.579551, 1.5195, 15.573204], [7.230747, 1.5195, 21.343346], [5.881943, 1.5195, 27.113488], [6.34346, 0.0, 16.409007], [4.994656, 0.0, 22.179149], [15.899852, 0.0, 27.949291], [12.302292, 1.5195, 16.276417], [10.953488, 1.5195, 22.046559], [9.604684, 1.5195, 27.816701], [15.730985, 0.0, 18.825315], [14.382181, 0.0, 24.595457], [9.618422, 1.5195, 18.820366], [8.269618, 1.5195, 24.590508], [12.683571, 0.0, 15.115775], [11.334767, 0.0, 20.885917], [9.985963, 0.0, 26.656059], [6.676285, 1.5195, 15.254192], [5.327481, 1.5195, 21.024334], [16.232677, 1.5195, 26.794476], [6.75941, 0.0, 18.202289], [5.410606, 0.0, 23.972431], [12.681994, 1.5195, 18.069693], [11.33319, 1.5195, 23.839835], [9.5616, 0.0, 15.854294], [8.212796, 0.0, 21.624436], [6.863992, 0.0, 27.394578], [3.318383, 1.5195, 15.785095], [14.223579, 1.5195, 21.555237], [12.874775, 1.5195, 27.325379]]}, "structure_after_relaxing_A": {"symbols": ["O", "O", "O", "O", "O", "O", "O", "O", "O", "O", "O", "O", "O", "O", "O", "O", "O", "O", "O", "O", "O", "O", "O", "O", "O", "O", "O", "O", "O", "O", "Ga", "Ga", "Ga", "Ga", "Ga", "Ga", "Ga", "Ga", "Ga", "Ga", "Ga", "Ga", "Ga", "Ga", "Ga", "Ga", "Ga", "Ga", "Ga", "Ga", "O", "O", "O", "O", "O", "O", "O", "O", "O", "O", "O", "O", "O", "O", "O", "O", "O", "O", "O", "O", "O", "O", "O", "O", "O", "O", "O", "O", "O", "O", "In", "In", "Ga", "Ga", "Ga", "Ga", "Ga", "Ga", "Ga", "Ga", "Ga", "Ga", "Ga", "Ga", "Ga", "Ga", "Ga", "Ga", "Ga", "Ga"], "cell": [[12.254, 0.0, 0.0], [0.0, 3.039, 0.0], [5.416145, 0.0, 28.5272]], "positions": [[1.883503, 0.0, 0.610601], [12.728891, 0.0, 6.256453], [11.334305, -0.0, 11.905537], [7.962921, 1.5195, 0.616674], [6.601891, 1.5195, 6.256453], [5.231784, 1.5195, 11.913245], [5.712967, 0.0, 1.408258], [4.339975, 0.0, 7.085976], [2.972678, -0.0, 12.746038], [11.863935, 1.5195, 1.454272], [10.466975, 1.5195, 7.085976], [9.072827, 1.5195, 12.737471], [9.520534, 0.0, 2.45521], [8.138494, 0.0, 8.102836], [6.773469, -0.0, 13.793859], [3.403144, 1.5195, 2.453527], [2.011494, 1.5195, 8.102836], [12.88401, 1.5195, 13.741303], [1.346245, 0.0, 3.177801], [12.210492, 0.0, 8.819377], [7.465723, 1.5195, 3.174646], [6.083492, 1.5195, 8.819377], [5.144963, 0.0, 4.185107], [3.755011, 0.0, 9.836238], [11.267392, 1.5195, 4.193012], [9.882011, 1.5195, 9.836238], [9.006433, 0.0, 5.025023], [7.622659, -0.0, 10.673129], [2.879433, 1.5195, 5.025023], [13.756742, 1.5195, 10.671507], [7.621875, -0.0, 1.77961], [6.24983, 0.0, 7.414645], [4.892867, 0.0, 13.087091], [1.518292, 1.5195, 1.770007], [12.37683, 1.5195, 7.414645], [10.978251, 1.5195, 13.068654], [3.233406, 0.0, 3.864747], [1.845156, 0.0, 9.507569], [9.359155, 1.5195, 3.866445], [7.972156, 1.5195, 9.507569], [10.872083, 0.0, 1.164367], [9.473912, 0.0, 6.798202], [8.081858, -0.0, 12.456219], [4.713754, 1.5195, 1.120212], [3.346912, 1.5195, 6.798202], [14.230143, 1.5195, 12.445542], [12.261411, 0.0, 4.483274], [10.873915, -0.0, 10.131882], [6.134411, 1.5195, 4.483274], [4.751869, 1.5195, 10.138438], [10.009363, -0.0, 17.633971], [8.679181, 0.0, 23.41264], [3.956633, 1.5195, 17.473984], [14.846326, 1.5195, 23.251609], [13.668798, 0.0, 18.355995], [12.31483, -0.0, 24.123426], [7.746932, 1.5195, 18.475102], [6.403156, 1.5195, 24.257869], [5.524674, 0.0, 19.603718], [16.416393, 0.0, 25.357376], [11.486936, 1.5195, 19.498081], [10.14709, 1.5195, 25.281731], [10.81741, 0.0, 14.467323], [9.455065, 0.0, 20.22133], [8.126646, 0.0, 26.008165], [4.727543, 1.5195, 14.488616], [15.639042, 1.5195, 20.362255], [14.276609, 1.5195, 26.144712], [14.607124, -0.0, 15.496591], [13.244134, 0.0, 21.222655], [11.930217, 0.0, 27.007199], [8.54638, 1.5195, 15.545576], [7.230747, 1.5195, 21.343346], [5.854683, 1.5195, 27.086885], [6.317925, 0.0, 16.392607], [4.994656, 0.0, 22.179149], [15.851233, -0.0, 27.913806], [12.299264, 1.5195, 16.284983], [10.953488, 1.5195, 22.046559], [9.681584, 1.5195, 27.861068], [15.730985, 0.0, 18.825315], [14.365155, -0.0, 24.595829], [9.618422, 1.5195, 18.820366], [8.282819, 1.5195, 24.594121], [12.703753, 0.0, 15.138026], [11.334767, 0.0, 20.885917], [10.01381, 0.0, 26.683062], [6.626159, 1.5195, 15.223146], [5.327481, 1.5195, 21.024334], [16.211383, 1.5195, 26.762406], [6.753661, 0.0, 18.188695], [5.410606, 0.0, 23.972431], [12.687706, 1.5195, 18.071242], [11.33319, 1.5195, 23.839835], [9.53775, -0.0, 15.844667], [8.212796, 0.0, 21.624436], [6.839945, 0.0, 27.358562], [3.361229, 1.5195, 15.754882], [14.223579, 1.5195, 21.555237], [12.892073, 1.5195, 27.385596]]}}, "run_times": ["r²SCAN relaxation of a strained layer in the DFT code, 2 runs (20 atoms): 25 to 48 s each on 16 vCPUs (AMD EPYC).", "r²SCAN bands and permittivity of a strained layer in the DFT code, 2 runs (20 atoms): 334 to 403 s each on 16 vCPUs (AMD EPYC).", "r²SCAN, HSE06, dielectric-dependent hybrid and spin–orbit levels of a strained layer in the DFT code, 2 runs (20 atoms): 135 to 144 s each on 16 vCPUs (Intel Xeon).", "r²SCAN relaxation of the superlattice (100 atoms): 460 s on 16 vCPUs (AMD EPYC)."]}